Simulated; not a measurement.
{"formula": "ZrPtZn11", "space_group": "C2/m", "property": "plasma frequency and Fermi velocity", "method": {"name": "r²SCAN", "program": "The DFT code and BoltzTraP2 26.3.1", "known_error": "In our tests on 28 metals, its plasma frequencies missed the measured ones by 13% in the median and were mostly too high, most of all in the magnets Fe and FeSn, at 1.7 and 2.6 times the measured."}, "notes": ["BoltzTraP2 interpolated the bands from 2390 irreducible k-points. The sums over the Fermi surface are at 300 K, without spin–orbit coupling. The plasma frequency is Drude's, unscreened. All electrons are taken to have one mean free path λ, which isn't calculated. Correlations that make electrons heavier are left out."], "structure": {"cell": {"a": 5.083, "b": 12.3, "c": 6.626, "beta": 112.02}, "sites": [["Zr", "2a", 0, 0, 0], ["Pt", "2c", 0, 0, 0.5], ["Zn", "2d", 0, 0.5, 0.5], ["Zn", "4e", 0.25, 0.25, 0], ["Zn", "8j", 0.0989, 0.3937, 0.2092], ["Zn", "8j", 0.1675, 0.1752, 0.3503]], "relaxed_in": "r²SCAN", "starting_structure": "a calculated one from the Alexandria database"}, "values": {"plasma_frequency_eV": 4.79, "rms_fermi_velocity_1e5_m_per_s": 6.89, "resistivity_times_mean_free_path_1e-16_ohm_m2": 15.8, "lowest_plasma_frequency_eV": 4.17, "highest_plasma_frequency_eV": 5.6, "resistivity_times_mean_free_path_along_best_axis_1e-16_ohm_m2": 12.1, "resistivity_times_mean_free_path_along_worst_axis_1e-16_ohm_m2": 19.6}, "ground_state": {"method": "r²SCAN", "program": "dft", "energy_above_hull_meV_per_atom": 23, "magnetic_order": "none"}, "notes_on_the_results": {"notes": ["The plasma frequency is 5.60 eV at 9° from a, 4.50 at 9° from the normal to the ab plane and 4.17 along b, with a root mean square of 4.79. On their own k-mesh, these sums have 0.27 states per eV and atom at the Fermi level.", "The resistivity times λ is 12.1 × 10⁻¹⁶ Ω m² at 10° from a, 17.6 at 10° from the normal to the ab plane and 19.6 along b, with a harmonic mean of 15.8."]}, "run_times": {"this_property": ["r²SCAN single point with band energies, 8 runs (13 atoms, 240 k-points): from 14 s (bands at 124 k-points) to 42 s (bands at 1,195 k-points) on 16 vCPUs (AMD EPYC), summing to 3.7 min.", "BoltzTraP2, band interpolation and Boltzmann transport, 4 runs (13 atoms, 6 bands): from 7 s (124 irreducible k-points) to 29 s (2,390 irreducible k-points) on 4 vCPUs (AMD EPYC), summing to 51 s.", "Together these used 62 vCPU-minutes."]}}